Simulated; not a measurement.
{"formula": "CaLaGa", "space_group": "Cmcm", "property": "optical response and colour of a metal", "method": {"name": "r²SCAN", "program": "dft", "known_error": "In our tests on 21 metals, its reflectance near 633 nm missed the measured one by 4 percentage points in the median, but by 19 to 28 in copper, TiN and AuAl₂, and in an earlier test by 38 in VN."}, "notes": ["The spectrum is that of independent particles, without local fields or spin–orbit coupling. The free electrons' damping isn't calculated, but taken as 0.1 eV. The transitions between bands are smeared by 0.1 eV, and their lifetimes, which would smooth peaks and dips, are left out.", "A reflectance is a flat surface's at normal incidence, and the colour is that of its mirror reflection in daylight. They and ε are means over polarisations. The film is free-standing and has that mean ε, and the sunlight is AM1.5G. The sphere is far smaller than the wavelength, and a value for a range is a mean over photon energy. The dip is the lowest clear local minimum from 390 to 750 nm, and its place is only rough.", "These are the figures of the magnetic order that is given, and can change much with that order. The plasma energy and colour can be far off if the moments are false. r²SCAN misplaces the f levels of La, so the transitions from or to them are unreliable.", "The lowest plasmon is taken as the first energy at which ε₁ rises through zero with an ε₂ under 2, or under 5 if that zero is sharp. The strongest peak of energy loss can lie far higher. Over 8 eV ε₁ often grazes zero, so the plasmon can be many eV wide, and another zero could have counted. Its energy hasn't been tested against measurement.", "The remaining notes are on the crystal's structure and ground state.", "r²SCAN can give a metal moments that are too large, or that the real one lacks, and can choose the wrong order."], "structure": {"cell": {"a": 4.551, "b": 20.404, "c": 4.261}, "sites": [["Ca", "4c", 0, 0.1949, 0.25], ["La", "4c", 0, 0.4213, 0.25], ["Ga", "4c", 0, 0.0378, 0.25]], "relaxed_in": "r²SCAN", "starting_structure": "a calculated one from the Alexandria database"}, "values": {"unscreened_plasma_energy_of_free_electrons_eV": 1.97, "least_unscreened_plasma_energy_over_polarisations_eV": 1.4, "polarisation_of_plasmon_and_onset": "along c", "lowest_plasmon_eV": 11.08, "interband_onset_eV": null, "reflectance_percent": {"450 nm": 54, "550 nm": 50, "633 nm": 52, "650 nm": 52}, "permittivity_at_633_nm": {"ε1": -1.7, "ε2": 16}, "dip_in_reflectance": {"wavelength_nm": 550, "reflectance_percent": 50}, "interband_ε2": {"0.5 eV": 49, "0.75 eV": 40, "1 eV": 26, "1.25 eV": 22, "1.5 eV": 17, "2 eV": 15, "3 eV": 5.7, "5 eV": 5.4}, "plasmonic_quality_−ε1/ε2_at_633_nm": 0.11, "colour_CIELAB": {"L*": 77, "a*": 1, "b*": -2, "C*": 3}, "sunlight_absorbed_by_an_opaque_piece_percent": 47, "daylight_through_a_10_nm_film_percent": 32, "width_of_hyperbolic_range_eV": 0.0, "absorption_of_a_small_sphere_in_water_um2_per_um3": {"400 to 700 nm": 27, "700 to 1350 nm": 6.9}, "mean_interband_ε2_from_800_to_2500_nm": 30}, "ground_state": {"method": "r²SCAN", "program": "dft", "energy_above_hull_meV_per_atom": 64, "magnetic_order": "ferromagnetic"}, "notes_on_the_results": {"notes": ["The free electrons' plasma energy is 1.97 eV (2.0 along a, 1.4 along b and 2.4 along c). The plasmon is given for light polarised along c, where the crystal conducts best. That polarisation's ε₁ first rises through zero at 0.27 eV, but with an ε₂ of 54 that is too damped to count as a plasmon. The lowest zero that is sharp, or has little loss, is the plasmon at 11.08 eV.", "Up to 8 eV, the mean ε₂ of the transitions between bands has local peaks of 49 at 0.6 eV and 7.2 at 4.4 eV. For light polarised along c, the ε₂ of the transitions between bands is already over 1 at 0.3 eV, the lowest energy that is looked at, so no onset is given. A clear window, in which it stays under 1 just above the plasmon, is looked for only where the plasmon lies under 5 eV.", "At 633 nm, depending on the polarisation, it reflects 53% along a, 50% along b and 53% along c, a contrast of 3 points.", "Between 0.5 and 5 eV, a small sphere of it in water absorbs with its most prominent peak at 3.16 eV, where its cross-section for each volume is 63 μm² per μm³ and ε is −2.6 + 4.7i for the polarisation that absorbs most. By 5 eV that cross-section has risen further, to 85. The sphere's plasmon needs ε₁ near −3.5 and a small ε₂.", "From 0.60 eV to 1.50 eV, ε₁ is negative for one polarisation and positive for another, and that is the widest of several such stretches. But to count as hyperbolic it has to be larger in size than ε₂ in both, and no such range is 0.05 eV wide. Within that stretch it comes nearest at 0.84 eV, where ε is −1.1 + 31i along a, 12 + 46i along b and −8.7 + 34i along c.", "The remaining notes are on the crystal's structure and ground state.", "The crystal lies 64 meV per atom above another structure of this formula, one from Alexandria in space group P6_3/mmc."]}, "run_times": {"this_property": ["r²SCAN single point with independent-particle optics (6 atoms, 480 k-points, 124 bands, k·p interpolation between the k-points, spin-polarised): 2.5 min on 16 vCPUs (Intel Xeon)."]}}